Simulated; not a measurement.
{"formula": "CdCN2", "space_group": "R-3m", "property": "Bader charges", "method": {"name": "r²SCAN, with Bader's analysis of the density", "program": "our DFT code", "known_error": "In our tests on over 100 crystals, our DFT code's and VASP's mean charges of an element differed by 0.01 e in the median, and by about 0.3 e at most, in perchlorates, where our DFT code's match a calculation with all the electrons."}, "notes": ["A Bader charge is not an oxidation state: in a salt it's usually smaller, and in an alloy it also counts how the atoms share the space.", "Our own script averages the atoms' charges, and gives any maximum of the density on a bond between two like atoms of a non-metal or metalloid to those atoms.", "The remaining notes are on the crystal's structure and ground state.", "The gap in r²SCAN is typically 20 to 30% too narrow, by our tests."], "structure": {"cell": {"a": 3.547, "c": 14.548}, "sites": [["Cd", "3a", 0, 0, 0], ["C", "3b", 0, 0, 0.5], ["N", "6c", 0, 0, 0.4156]], "relaxed_in": "r²SCAN", "starting_structure": "a measured one from the Crystallography Open Database"}, "values": {"mean_charges_e": {"Cd": 1.3, "C": 1.76, "N": -1.53}, "mean_basin_volumes_Å3": {"Cd": 14.8, "C": 7.0, "N": 15.5}}, "ground_state": {"method": "r²SCAN", "program": "our DFT code", "energy_above_hull_meV_per_atom": 0, "magnetic_order": "none"}, "run_times": {"this_property": ["Our DFT code, r²SCAN single point with Bader charges (4 atoms, 864 k-points): 4 s on 4 vCPUs (Intel Xeon)."]}}